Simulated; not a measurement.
{"material": "amorphous CaO on InP", "family": "amorphous insulators on silicon, germanium and other cubic channels", "design": {"channel": "InP", "host": "Ca", "guest": null, "share": 0.3, "nitrogen": 0}, "what": "one periodic stack of amorphous CaO and InP(001), with two interfaces", "formula": "Ca77In48O89P40", "method": "A stack is periodic, with two abrupt interfaces on InP(001), and has no native oxide, interlayer, hydrogen or fixed charge. Both of the channel's faces end in In. The insulator has just enough extra anions to take the electrons of the faces' cut bonds. The insulator was melted and quenched between the faces by the learned potential PET-MAD, with every mass set to 25 u, under restraints that keep the channel whole, its back bonds free of anions, the anions apart and the film unpolarised. Then r²SCAN relaxed it for up to about eight steps at one k-point, with the channel's inner planes held, and lined up the two sides by the potentials at their atoms. The insulator's edges are medians over 6 cells of the glass alone, which PET-MAD quenched and r²SCAN relaxed. They are from PBE0 with 1/ε∞ of exact exchange, in one snapshot of PET-MAD's zero-point and 300 K vibrations. The channel's edges are HSE06's at r²SCAN's lattice, with the valence edge raised as spin–orbit coupling raises r²SCAN's. The code is our DFT code, but for the channel's lattice and spin–orbit shift and the glass's ε∞, which are VASP's.", "check_against_measurements": {"summary": "This method failed its check, against internal photoemission from one group on 12 channels and photoemission from seven groups on silicon. Between channels, a change in the insulator's conduction edge over the channel's valence edge was 0.68 eV off (root mean square), where 0.5 was allowed and predicting no change gives 0.70. A change of insulator was 0.69 eV off for electrons, against 0.64, and 0.87 for holes, against 0.92. Without silica, both were about twice as far off as predicting no change. Against internal photoemission, the conduction edges of insulators other than silica lay 0.5 eV too low on silicon, on average, and 0.5 eV too high on germanium. Barriers for holes were 0.7 eV too high on average, and Al₂O₃'s and HfO₂'s on silicon 0.9 to 2.3 eV too high. Nine of the alloy channels weren't compared, SiGe among them. The channel's gap, which the barrier for electrons subtracts, is unchecked, as are the density, the permittivity and the bonds.", "properties": {}}, "caveats": ["The potential feels no long-range field, and it sets where the ions near the interface end up, and so the interface's dipole. Melting eight pairs again in r²SCAN moved their mean barriers by up to 0.7 eV, and the standard errors leave that out.", "A stack has a gap if r²SCAN gives it over 0.3 eV at its one k-point. The others are averaged in, and the mean is unsound if they are the majority.", "By our own rule, a cell is partly crystallised if its cations' strongest Bragg peak is over half a perfect crystal's. Glassy ones have 0.15 to 0.4 of it, and some lie between.", "The hybrid's gaps of these glasses can miss those of real films by about 2 eV either way. Silica's is 9.9 eV against a measured 8.9 (Afanas'ev and Stesmans, 2000)."], "this_stack": {"electron_barrier_ev": 2.247, "hole_barrier_ev": 1.192, "r2scan_gap_at_one_k_point_ev": 1.559}, "mean_of_all_stacks": {"electron_barrier_ev": 1.958, "hole_barrier_ev": 1.481, "percent_with_a_gap": 100.0}, "partly_crystallised": false, "strongest_bragg_peak_of_the_cations": 0.219, "mean_atom_of_the_channel_faces": {"bonds_to_insulator_anions": 2.25, "bonds_to_insulator_cations": 0.25, "bonds_along_the_face": 0.0, "share_with_under_four_bonds": 0.0}, "largest_force_left_ev_angstrom": 0.538, "quench_ps": 14.1, "structure_from_learned_potential": {"lattice_angstrom": [[11.81, 0.0, 0.0], [0.0, 11.81, 0.0], [0.0, 0.0, 39.373]], "sites_fractional": [["In", 0.0261, 0.0314, 0.3808], ["In", 0.2328, 0.2872, 0.38], ["In", 0.0204, 0.4905, 0.3881], ["In", 0.2679, 0.7492, 0.3701], ["In", 0.4685, 0.9896, 0.3725], ["In", 0.7866, 0.2712, 0.37], ["In", 0.5192, 0.5297, 0.392], ["In", 0.7648, 0.744, 0.3714], ["P", 0.1207, 0.3923, 0.3364], ["P", 0.3667, 0.1397, 0.3376], ["P", 0.1271, 0.8831, 0.3411], ["P", 0.3978, 0.6165, 0.3396], ["P", 0.6314, 0.388, 0.3394], ["P", 0.8891, 0.1211, 0.3369], ["P", 0.6282, 0.8826, 0.3409], ["P", 0.8909, 0.614, 0.3393], ["In", 0.007, 0.2564, 0.2994], ["In", 0.2516, 0.0052, 0.3003], ["In", 0.002, 0.7521, 0.3017], ["In", 0.258, 0.5056, 0.3006], ["In", 0.505, 0.2557, 0.3004], ["In", 0.7522, 0.0028, 0.2999], ["In", 0.5051, 0.7527, 0.3006], ["In", 0.7563, 0.5055, 0.3], ["P", 0.125, 0.125, 0.2624], ["P", 0.375, 0.375, 0.2624], ["P", 0.125, 0.625, 0.2624], ["P", 0.375, 0.875, 0.2624], ["P", 0.625, 0.125, 0.2624], ["P", 0.875, 0.375, 0.2624], ["P", 0.625, 0.625, 0.2624], ["P", 0.875, 0.875, 0.2624], ["In", 0.0, 0.0, 0.225], ["In", 0.25, 0.25, 0.225], ["In", 0.0, 0.5, 0.225], ["In", 0.25, 0.75, 0.225], ["In", 0.5, 0.0, 0.225], ["In", 0.75, 0.25, 0.225], ["In", 0.5, 0.5, 0.225], ["In", 0.75, 0.75, 0.225], ["P", 0.125, 0.375, 0.1875], ["P", 0.375, 0.125, 0.1875], ["P", 0.125, 0.875, 0.1875], ["P", 0.375, 0.625, 0.1875], ["P", 0.625, 0.375, 0.1875], ["P", 0.875, 0.125, 0.1875], ["P", 0.625, 0.875, 0.1875], ["P", 0.875, 0.625, 0.1875], ["In", 0.0, 0.25, 0.15], ["In", 0.25, 0.0, 0.15], ["In", 0.0, 0.75, 0.15], ["In", 0.25, 0.5, 0.15], ["In", 0.5, 0.25, 0.15], ["In", 0.75, 0.0, 0.15], ["In", 0.5, 0.75, 0.15], ["In", 0.75, 0.5, 0.15], ["P", 0.125, 0.125, 0.1125], ["P", 0.375, 0.375, 0.1125], ["P", 0.125, 0.625, 0.1125], ["P", 0.375, 0.875, 0.1125], ["P", 0.625, 0.125, 0.1125], ["P", 0.875, 0.375, 0.1125], ["P", 0.625, 0.625, 0.1125], ["P", 0.875, 0.875, 0.1125], ["In", 0.9992, 0.0014, 0.0752], ["In", 0.2509, 0.2513, 0.0746], ["In", 0.9994, 0.5044, 0.0741], ["In", 0.2498, 0.7537, 0.0742], ["In", 0.5015, 0.9973, 0.0745], ["In", 0.7469, 0.2511, 0.0756], ["In", 0.4994, 0.5012, 0.0758], ["In", 0.7584, 0.7428, 0.0743], ["P", 0.1213, 0.3762, 0.0369], ["P", 0.3831, 0.1298, 0.0368], ["P", 0.1291, 0.8859, 0.0359], ["P", 0.3781, 0.6271, 0.0369], ["P", 0.6295, 0.382, 0.039], ["P", 0.8665, 0.1216, 0.0381], ["P", 0.6263, 0.8633, 0.0383], ["P", 0.8905, 0.6329, 0.0322], ["In", 0.9786, 0.2602, 0.002], ["In", 0.2339, 0.033, 0.9997], ["In", 0.0018, 0.778, 0.9934], ["In", 0.256, 0.4945, 0.0018], ["In", 0.4996, 0.2677, 0.0005], ["In", 0.7579, 0.982, 0.0021], ["In", 0.5269, 0.7236, 0.9992], ["In", 0.7652, 0.4903, 0.9994], ["O", 0.3729, 0.356, 0.4037], ["O", 0.4602, 0.5085, 0.9025], ["Ca", 0.4023, 0.684, 0.7302], ["Ca", 0.5311, 0.2531, 0.3917], ["O", 0.1307, 0.3944, 0.4199], ["Ca", 0.018, 0.2451, 0.4359], ["O", 0.0971, 0.0164, 0.8927], ["Ca", 0.0362, 0.4895, 0.4733], ["O", 0.3521, 0.9027, 0.8874], ["Ca", 0.1716, 0.8465, 0.876], ["Ca", 0.4146, 0.2667, 0.4577], ["O", 0.0544, 0.5837, 0.6836], ["O", 0.6559, 0.9978, 0.9601], ["Ca", 0.3022, 0.1118, 0.6667], ["O", 0.4603, 0.0926, 0.4159], ["Ca", 0.6832, 0.9895, 0.7829], ["O", 0.2641, 0.675, 0.8825], ["O", 0.9523, 0.1808, 0.6834], ["O", 0.6554, 0.9227, 0.4448], ["O", 0.7508, 0.4606, 0.4782], ["O", 0.6458, 0.6888, 0.4925], ["Ca", 0.5013, 0.179, 0.8183], ["O", 0.0318, 0.3097, 0.4897], ["O", 0.0627, 0.0224, 0.7602], ["Ca", 0.389, 0.1772, 0.7455], ["O", 0.1805, 0.5083, 0.7918], ["O", 0.1502, 0.1437, 0.3998], ["O", 0.3636, 0.3663, 0.9841], ["Ca", 0.7759, 0.5018, 0.4229], ["Ca", 0.9896, 0.8632, 0.7867], ["Ca", 0.7477, 0.2884, 0.8486], ["O", 0.2214, 0.249, 0.7689], ["O", 0.8623, 0.3621, 0.9782], ["O", 0.3378, 0.0909, 0.8304], ["O", 0.3268, 0.5067, 0.7136], ["Ca", 0.8093, 0.5996, 0.5106], ["Ca", 0.2744, 0.4921, 0.8994], ["O", 0.5946, 0.4071, 0.4253], ["O", 0.5759, 0.912, 0.8221], ["O", 0.0877, 0.0523, 0.517], ["Ca", 0.2049, 0.6937, 0.8029], ["Ca", 0.1907, 0.2129, 0.5095], ["O", 0.1964, 0.8396, 0.5504], ["Ca", 0.558, 0.4703, 0.8202], ["O", 0.2137, 0.365, 0.5463], ["O", 0.4542, 0.2434, 0.6925], ["Ca", 0.2708, 0.9643, 0.5064], ["O", 0.4875, 0.8751, 0.5738], ["Ca", 0.3161, 0.416, 0.7673], ["Ca", 0.3916, 0.8441, 0.6691], ["O", 0.5628, 0.3178, 0.8511], ["O", 0.2037, 0.0772, 0.6167], ["O", 0.3193, 0.03, 0.7158], ["O", 0.8654, 0.8556, 0.7023], ["Ca", 0.0252, 0.3811, 0.548], ["Ca", 0.5425, 0.7451, 0.7883], ["O", 0.3137, 0.1143, 0.5473], ["O", 0.4254, 0.3365, 0.6176], ["Ca", 0.6119, 0.9732, 0.6153], ["Ca", 0.2849, 0.0947, 0.8871], ["Ca", 0.6634, 0.021, 0.8661], ["Ca", 0.9002, 0.1101, 0.787], ["Ca", 0.7674, 0.0101, 0.4091], ["Ca", 0.2708, 0.0213, 0.4269], ["O", 0.9826, 0.5548, 0.5274], ["O", 0.8925, 0.3609, 0.4019], ["Ca", 0.1693, 0.0915, 0.805], ["O", 0.9438, 0.0622, 0.4274], ["O", 0.7118, 0.4137, 0.7266], ["O", 0.863, 0.8362, 0.4052], ["O", 0.9465, 0.5811, 0.4289], ["Ca", 0.0962, 0.5373, 0.7383], ["O", 0.3541, 0.7801, 0.7784], ["Ca", 0.3873, 0.0297, 0.5915], ["Ca", 0.7202, 0.7857, 0.8382], ["O", 0.0947, 0.1441, 0.9785], ["Ca", 0.5102, 0.7669, 0.5256], ["Ca", 0.5198, 0.0295, 0.4683], ["O", 0.4753, 0.773, 0.9512], ["O", 0.3723, 0.6925, 0.6342], ["O", 0.5318, 0.8244, 0.7081], ["Ca", 0.4783, 0.6946, 0.8842], ["Ca", 0.0485, 0.1679, 0.6376], ["Ca", 0.2829, 0.4999, 0.4357], ["Ca", 0.5299, 0.4269, 0.7241], ["O", 0.8739, 0.8836, 0.9728], ["O", 0.8575, 0.9482, 0.8209], ["O", 0.7974, 0.1464, 0.7423], ["Ca", 0.9455, 0.0708, 0.8627], ["O", 0.1579, 0.8872, 0.4556], ["Ca", 0.8601, 0.3072, 0.7152], ["Ca", 0.4695, 0.9673, 0.931], ["Ca", 0.1336, 0.0064, 0.5678], ["O", 0.5638, 0.2025, 0.4902], ["O", 0.307, 0.0588, 0.9531], ["Ca", 0.2303, 0.8961, 0.7453], ["Ca", 0.7033, 0.813, 0.9425], ["O", 0.5485, 0.093, 0.7586], ["Ca", 0.2395, 0.2966, 0.5971], ["Ca", 0.6693, 0.2604, 0.7678], ["Ca", 0.077, 0.3484, 0.7968], ["O", 0.6605, 0.6549, 0.4064], ["Ca", 0.5261, 0.7852, 0.4333], ["O", 0.39, 0.428, 0.4823], ["O", 0.2337, 0.4742, 0.6302], ["Ca", 0.5555, 0.523, 0.4732], ["Ca", 0.2936, 0.5121, 0.5217], ["Ca", 0.1015, 0.1969, 0.7242], ["O", 0.9308, 0.7824, 0.4848], ["O", 0.4485, 0.0097, 0.6464], ["Ca", 0.0256, 0.7521, 0.4285], ["Ca", 0.6855, 0.1664, 0.9338], ["O", 0.2419, 0.7792, 0.6997], ["Ca", 0.8313, 0.0426, 0.6952], ["Ca", 0.7108, 0.7702, 0.7181], ["Ca", 0.4003, 0.5237, 0.6052], ["O", 0.5719, 0.6556, 0.8364], ["O", 0.5333, 0.1113, 0.8992], ["O", 0.1563, 0.8742, 0.8198], ["O", 0.4361, 0.6175, 0.4324], ["O", 0.7357, 0.4183, 0.8056], ["O", 0.183, 0.6608, 0.4069], ["O", 0.5702, 0.3068, 0.9539], ["Ca", 0.3378, 0.7641, 0.5827], ["O", 0.0107, 0.3641, 0.7439], ["Ca", 0.2462, 0.2467, 0.9542], ["O", 0.5552, 0.1272, 0.5879], ["Ca", 0.5363, 0.028, 0.7032], ["O", 0.4837, 0.3335, 0.7748], ["Ca", 0.032, 0.7651, 0.7027], ["O", 0.1789, 0.2626, 0.6715], ["O", 0.2854, 0.2895, 0.9026], ["Ca", 0.0784, 0.7199, 0.5179], ["O", 0.6713, 0.8378, 0.8907], ["Ca", 0.4824, 0.2129, 0.5436], ["Ca", 0.9993, 0.9676, 0.4764], ["O", 0.6757, 0.0654, 0.6624], ["O", 0.4092, 0.6193, 0.5537], ["Ca", 0.2771, 0.7375, 0.9391], ["O", 0.1894, 0.6109, 0.4824], ["O", 0.6469, 0.6072, 0.9764], ["O", 0.5443, 0.5833, 0.7563], ["O", 0.7052, 0.147, 0.8148], ["Ca", 0.4977, 0.4919, 0.9551], ["Ca", 0.3852, 0.9118, 0.8294], ["O", 0.7025, 0.189, 0.4097], ["O", 0.4198, 0.8584, 0.481], ["O", 0.3735, 0.8637, 0.399], ["O", 0.2568, 0.5579, 0.9542], ["Ca", 0.7688, 0.78, 0.4558], ["Ca", 0.2357, 0.6207, 0.6676], ["Ca", 0.2843, 0.7465, 0.4534], ["Ca", 0.5535, 0.2101, 0.6403], ["Ca", 0.0358, 0.9911, 0.9439], ["Ca", 0.7042, 0.2836, 0.4618], ["O", 0.7977, 0.1461, 0.8891], ["O", 0.7326, 0.7558, 0.774], ["O", 0.0151, 0.1925, 0.8236], ["O", 0.1067, 0.8155, 0.9527], ["Ca", 0.7371, 0.5475, 0.7669], ["O", 0.3092, 0.1197, 0.4726], ["Ca", 0.0669, 0.4233, 0.6499], ["O", 0.0757, 0.7234, 0.7573], ["Ca", 0.4782, 0.3011, 0.8993], ["Ca", 0.3318, 0.3707, 0.6706], ["O", 0.0392, 0.3131, 0.6028]]}, "structure_after_r2scan": {"lattice_angstrom": [[11.81, 0.0, 0.0], [0.0, 11.81, 0.0], [0.0, 0.0, 39.373]], "sites_fractional": [["In", 0.0217, 0.0286, 0.3797], ["In", 0.2276, 0.2832, 0.3791], ["In", 0.0101, 0.484, 0.3877], ["In", 0.2609, 0.745, 0.3708], ["In", 0.4622, 0.9848, 0.3733], ["In", 0.7793, 0.2635, 0.3698], ["In", 0.5029, 0.5175, 0.3924], ["In", 0.7546, 0.7366, 0.3726], ["P", 0.1163, 0.3911, 0.336], ["P", 0.3646, 0.1373, 0.3375], ["P", 0.1236, 0.8803, 0.3408], ["P", 0.3925, 0.6144, 0.3397], ["P", 0.6264, 0.3855, 0.3398], ["P", 0.8862, 0.1189, 0.3361], ["P", 0.6236, 0.88, 0.3413], ["P", 0.8859, 0.612, 0.3398], ["In", 0.0047, 0.2543, 0.2993], ["In", 0.2496, 0.0024, 0.3005], ["In", 0.9985, 0.7491, 0.302], ["In", 0.2555, 0.5036, 0.3006], ["In", 0.5035, 0.2533, 0.3005], ["In", 0.7488, 0.9992, 0.3002], ["In", 0.5024, 0.7501, 0.301], ["In", 0.7534, 0.5024, 0.3004], ["P", 0.125, 0.125, 0.2624], ["P", 0.375, 0.375, 0.2624], ["P", 0.125, 0.625, 0.2624], ["P", 0.375, 0.875, 0.2624], ["P", 0.625, 0.125, 0.2624], ["P", 0.875, 0.375, 0.2624], ["P", 0.625, 0.625, 0.2624], ["P", 0.875, 0.875, 0.2624], ["In", 0.0, 0.0, 0.225], ["In", 0.25, 0.25, 0.225], ["In", 0.0, 0.5, 0.225], ["In", 0.25, 0.75, 0.225], ["In", 0.5, 0.0, 0.225], ["In", 0.75, 0.25, 0.225], ["In", 0.5, 0.5, 0.225], ["In", 0.75, 0.75, 0.225], ["P", 0.125, 0.375, 0.1875], ["P", 0.375, 0.125, 0.1875], ["P", 0.125, 0.875, 0.1875], ["P", 0.375, 0.625, 0.1875], ["P", 0.625, 0.375, 0.1875], ["P", 0.875, 0.125, 0.1875], ["P", 0.625, 0.875, 0.1875], ["P", 0.875, 0.625, 0.1875], ["In", 0.0, 0.25, 0.15], ["In", 0.25, 0.0, 0.15], ["In", 0.0, 0.75, 0.15], ["In", 0.25, 0.5, 0.15], ["In", 0.5, 0.25, 0.15], ["In", 0.75, 0.0, 0.15], ["In", 0.5, 0.75, 0.15], ["In", 0.75, 0.5, 0.15], ["P", 0.125, 0.125, 0.1125], ["P", 0.375, 0.375, 0.1125], ["P", 0.125, 0.625, 0.1125], ["P", 0.375, 0.875, 0.1125], ["P", 0.625, 0.125, 0.1125], ["P", 0.875, 0.375, 0.1125], ["P", 0.625, 0.625, 0.1125], ["P", 0.875, 0.875, 0.1125], ["In", 0.9967, 0.0019, 0.0745], ["In", 0.25, 0.2533, 0.0743], ["In", 0.9982, 0.5052, 0.0738], ["In", 0.2483, 0.7538, 0.074], ["In", 0.5018, 0.9962, 0.0745], ["In", 0.747, 0.25, 0.0753], ["In", 0.4979, 0.5018, 0.0756], ["In", 0.7572, 0.7435, 0.074], ["P", 0.1188, 0.3767, 0.0367], ["P", 0.385, 0.1318, 0.0369], ["P", 0.1235, 0.8826, 0.0356], ["P", 0.3722, 0.6229, 0.0367], ["P", 0.6297, 0.383, 0.0391], ["P", 0.861, 0.1185, 0.0367], ["P", 0.6217, 0.8595, 0.038], ["P", 0.8876, 0.6325, 0.032], ["In", 0.9741, 0.2613, 0.0021], ["In", 0.2279, 0.0376, 0.0036], ["In", 0.9984, 0.7734, 0.9916], ["In", 0.2515, 0.4923, 0.9994], ["In", 0.4993, 0.2733, 0.0003], ["In", 0.754, 0.9735, 0.0004], ["In", 0.5217, 0.7165, 0.9991], ["In", 0.761, 0.4914, 0.9984], ["O", 0.3677, 0.3569, 0.4024], ["O", 0.4488, 0.5016, 0.8978], ["Ca", 0.3912, 0.6686, 0.7316], ["Ca", 0.5242, 0.2463, 0.3914], ["O", 0.1218, 0.3871, 0.419], ["Ca", 0.0096, 0.2391, 0.435], ["O", 0.0922, 0.0076, 0.8905], ["Ca", 0.0178, 0.4822, 0.474], ["O", 0.3287, 0.8702, 0.8901], ["Ca", 0.1408, 0.83, 0.8733], ["Ca", 0.4037, 0.2581, 0.4572], ["O", 0.0438, 0.5673, 0.6836], ["O", 0.6419, 0.979, 0.96], ["Ca", 0.2763, 0.0892, 0.6675], ["O", 0.451, 0.0885, 0.4165], ["Ca", 0.6301, 0.9591, 0.7791], ["O", 0.2147, 0.6496, 0.8719], ["O", 0.941, 0.1275, 0.6862], ["O", 0.645, 0.9145, 0.4449], ["O", 0.7399, 0.4504, 0.4785], ["O", 0.6326, 0.6782, 0.4937], ["Ca", 0.4715, 0.1601, 0.8171], ["O", 0.02, 0.3021, 0.4892], ["O", 0.0279, 0.9956, 0.764], ["Ca", 0.3493, 0.1583, 0.7451], ["O", 0.1412, 0.4837, 0.7922], ["O", 0.1457, 0.1395, 0.3992], ["O", 0.3584, 0.3618, 0.9838], ["Ca", 0.7633, 0.4924, 0.4227], ["Ca", 0.9701, 0.8336, 0.7891], ["Ca", 0.7397, 0.2486, 0.8449], ["O", 0.1813, 0.2272, 0.7707], ["O", 0.8651, 0.3694, 0.9779], ["O", 0.313, 0.0662, 0.8302], ["O", 0.3201, 0.4838, 0.7154], ["Ca", 0.7902, 0.5847, 0.5127], ["Ca", 0.2611, 0.4792, 0.8946], ["O", 0.5832, 0.3972, 0.4263], ["O", 0.5466, 0.8763, 0.8245], ["O", 0.0738, 0.0437, 0.516], ["Ca", 0.1912, 0.6572, 0.8108], ["Ca", 0.176, 0.2036, 0.5096], ["O", 0.1821, 0.8295, 0.5504], ["Ca", 0.5559, 0.44, 0.8216], ["O", 0.1969, 0.3531, 0.5474], ["O", 0.4255, 0.2095, 0.6917], ["Ca", 0.2573, 0.9549, 0.5064], ["O", 0.469, 0.858, 0.5753], ["Ca", 0.2795, 0.3914, 0.7694], ["Ca", 0.3835, 0.8234, 0.6697], ["O", 0.5549, 0.2869, 0.8511], ["O", 0.1814, 0.0635, 0.6163], ["O", 0.25, 0.0245, 0.7191], ["O", 0.8341, 0.8105, 0.6949], ["Ca", 0.0091, 0.3699, 0.5489], ["Ca", 0.5395, 0.7118, 0.7903], ["O", 0.2947, 0.0998, 0.5478], ["O", 0.4073, 0.3205, 0.6176], ["Ca", 0.5913, 0.956, 0.6152], ["Ca", 0.2834, 0.0769, 0.8867], ["Ca", 0.6308, 0.9965, 0.8656], ["Ca", 0.8597, 0.0638, 0.7894], ["Ca", 0.7608, 0.0009, 0.4093], ["Ca", 0.2611, 0.0145, 0.427], ["O", 0.965, 0.5446, 0.5283], ["O", 0.8836, 0.3545, 0.4016], ["Ca", 0.1352, 0.0708, 0.8083], ["O", 0.9387, 0.0549, 0.4261], ["O", 0.6836, 0.3586, 0.7249], ["O", 0.8518, 0.8265, 0.4069], ["O", 0.9348, 0.5729, 0.4285], ["Ca", 0.0632, 0.5233, 0.7396], ["O", 0.3447, 0.7326, 0.7829], ["Ca", 0.3666, 0.0132, 0.5922], ["Ca", 0.7235, 0.7746, 0.8364], ["O", 0.0938, 0.148, 0.9803], ["Ca", 0.4947, 0.7555, 0.5267], ["Ca", 0.5088, 0.02, 0.4683], ["O", 0.464, 0.7533, 0.9509], ["O", 0.3587, 0.6736, 0.6346], ["O", 0.5153, 0.8262, 0.7111], ["Ca", 0.5063, 0.6842, 0.8808], ["Ca", 0.0276, 0.1522, 0.6386], ["Ca", 0.2684, 0.4941, 0.4361], ["Ca", 0.5084, 0.4135, 0.726], ["O", 0.8689, 0.8757, 0.972], ["O", 0.8611, 0.9129, 0.8308], ["O", 0.7562, 0.0943, 0.7413], ["Ca", 0.9236, 0.0496, 0.8669], ["O", 0.1492, 0.8807, 0.4552], ["Ca", 0.8349, 0.2559, 0.7144], ["Ca", 0.4471, 0.9441, 0.9338], ["Ca", 0.1173, 0.9975, 0.5669], ["O", 0.5508, 0.1932, 0.4907], ["O", 0.2778, 0.0371, 0.9532], ["Ca", 0.2013, 0.8615, 0.7494], ["Ca", 0.6999, 0.7995, 0.9422], ["O", 0.5041, 0.079, 0.76], ["Ca", 0.219, 0.2808, 0.5987], ["Ca", 0.639, 0.2256, 0.7663], ["Ca", 0.0269, 0.3258, 0.7948], ["O", 0.6498, 0.6461, 0.4071], ["Ca", 0.5154, 0.7764, 0.4331], ["O", 0.375, 0.4187, 0.4822], ["O", 0.2182, 0.4588, 0.6313], ["Ca", 0.5407, 0.5138, 0.4733], ["Ca", 0.2764, 0.4992, 0.5218], ["Ca", 0.0843, 0.1389, 0.7259], ["O", 0.9215, 0.7751, 0.4846], ["O", 0.428, 0.9924, 0.6473], ["Ca", 0.0148, 0.7438, 0.4288], ["Ca", 0.6578, 0.1448, 0.9324], ["O", 0.2424, 0.7569, 0.7025], ["Ca", 0.8084, 0.9975, 0.6933], ["Ca", 0.6819, 0.7413, 0.7208], ["Ca", 0.3807, 0.5064, 0.6053], ["O", 0.5935, 0.6216, 0.8353], ["O", 0.4977, 0.0895, 0.9009], ["O", 0.1493, 0.8521, 0.8169], ["O", 0.4242, 0.6092, 0.4331], ["O", 0.7208, 0.3751, 0.8011], ["O", 0.1753, 0.6565, 0.4074], ["O", 0.5604, 0.3003, 0.9521], ["Ca", 0.3189, 0.7473, 0.5836], ["O", 0.9569, 0.3617, 0.7439], ["Ca", 0.2452, 0.2392, 0.9537], ["O", 0.5336, 0.1096, 0.5875], ["Ca", 0.5287, 0.0263, 0.7022], ["O", 0.4563, 0.3252, 0.7767], ["Ca", 0.0053, 0.7451, 0.7001], ["O", 0.1569, 0.2478, 0.6694], ["O", 0.2781, 0.278, 0.9017], ["Ca", 0.0628, 0.7095, 0.5189], ["O", 0.6544, 0.8109, 0.8905], ["Ca", 0.463, 0.1978, 0.5437], ["Ca", 0.9894, 0.959, 0.4752], ["O", 0.6601, 0.0529, 0.66], ["O", 0.392, 0.606, 0.5534], ["Ca", 0.2705, 0.725, 0.9309], ["O", 0.1732, 0.6019, 0.4827], ["O", 0.6413, 0.6031, 0.9749], ["O", 0.5703, 0.5834, 0.7452], ["O", 0.6742, 0.1048, 0.8141], ["Ca", 0.479, 0.4957, 0.9515], ["Ca", 0.3556, 0.8819, 0.8289], ["O", 0.695, 0.1806, 0.4093], ["O", 0.4088, 0.8499, 0.4814], ["O", 0.3671, 0.8591, 0.3994], ["O", 0.2648, 0.5457, 0.9503], ["Ca", 0.7572, 0.7704, 0.4571], ["Ca", 0.2264, 0.6012, 0.6705], ["Ca", 0.2722, 0.7382, 0.4545], ["Ca", 0.5311, 0.1933, 0.6395], ["Ca", 0.0712, 0.9855, 0.944], ["Ca", 0.6913, 0.2741, 0.4621], ["O", 0.7661, 0.1205, 0.8885], ["O", 0.718, 0.7787, 0.7757], ["O", 0.9636, 0.1717, 0.8238], ["O", 0.1023, 0.7967, 0.9501], ["Ca", 0.7437, 0.4917, 0.7604], ["O", 0.2983, 0.1122, 0.473], ["Ca", 0.0508, 0.4114, 0.6501], ["O", 0.0514, 0.7091, 0.7547], ["Ca", 0.4683, 0.2911, 0.8986], ["Ca", 0.3133, 0.3496, 0.6712], ["O", 0.017, 0.3006, 0.6032]]}, "definitions": "The barrier for holes is the channel's valence edge less the insulator's, and that for electrons is the insulator's conduction edge less the channel's. By our own rule, the glass's valence edge passes over one filled level for every 20 anions, which in oxides usually puts it 0.2 to 0.7 eV under the highest, and with nitrogen can put it further. Its conduction edge passes over up to as many empty levels that are spread over fewer than ten atoms.", "run_times": ["r²SCAN and HSE06 on the channel's crystal in our DFT code (8 atoms): 28 s on 16 vCPUs (AMD EPYC).", "melt, quench and vibrations of the glass with PET-MAD, 6 runs (112 atoms): 1,870 to 2,284 s each on 4 vCPUs (AMD EPYC).", "r²SCAN relaxation of the glass in our DFT code, 6 runs (112 atoms): 133 to 741 s each on 16 vCPUs (AMD EPYC).", "levels of the glass in our DFT code, once with HSE06 and twice with dielectric-dependent PBE0, 6 runs (112 atoms): 326 to 710 s each on 16 vCPUs (AMD EPYC, Intel Xeon).", "melt and quench of the insulator on the channel with PET-MAD, 10 runs (254 atoms): 542 to 1,240 s each on 16 vCPUs (AMD EPYC, Intel Xeon).", "r²SCAN relaxation of the stack in our DFT code, 10 runs (254 atoms): 349 to 692 s each on 16 vCPUs (AMD EPYC, Intel Xeon)."]}